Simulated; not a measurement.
{"title": "In(CH₃)₃(g) → In(CH₃)₂* + CH₃*, at two bonded surface atoms (bare Al and bare N) on AlN(11-20)", "sort": "dissociative adsorption", "process": "epitaxy on AlN from the vapour, or its doping, pretreatment or contamination", "equation": "In(CH₃)₃(g) → In(CH₃)₂* + CH₃*", "surface": "AlN(11-20): the unreconstructed a-plane. It is clean. The site is two bonded surface atoms (Al and N), which are bare. In the equation, * marks a group on the surface.", "molecules": ["trimethylindium"], "series": [{"series": "dissociative adsorption, as the crystal changes (reaction: In(CH₃)₃(g) → In(CH₃)₂* + CH₃*; face: (11-20); cover of the other sites: none; site: two bonded surface atoms)", "what_changes": "the crystal", "here": "AlN, at two bonded surface atoms (bare Al and bare N)"}, {"series": "dissociative adsorption, as the face changes (reaction: In(CH₃)₃(g) → In(CH₃)₂* + CH₃*; crystal: AlN; cover of the other sites: none)", "what_changes": "the face", "here": "(11-20), at two bonded surface atoms (bare Al and bare N)"}, {"series": "dissociative adsorption, as the reaction changes (crystal: AlN; face: (11-20); cover of the other sites: none; at two bonded surface atoms (bare Al and bare N))", "what_changes": "the reaction", "here": "In(CH₃)₃(g) → In(CH₃)₂* + CH₃*"}], "method": {"slab": "The slab has 5 atomic layers, and was built at the bulk's r²SCAN+rVV10 lattice constants. Its lowest layer is held, as is the underside's ending of H. The top's reconstruction and cover were chosen, and weren't tested against others. For this record DFT relaxed all but the 32 held atoms of the slab's 96 (Al₄₀N₄₀H₁₆), in a periodic cell of 10.75 by 9.95 Å at 90° (1.07 nm²) that is 25 Å high.", "dft": "Plane-wave PAW DFT in our DFT code, with a cutoff of 510 eV (around which the plane waves fade out), a 2×2 mesh of k-points shifted from Γ by 0.5 and 0.5 of a step, Gaussian smearing of 0.02 eV and a dipole correction. Each gas is one molecule in a box, at the same cutoff. Structures were converged on r²SCAN+rVV10's own forces, to 0.03 eV/Å unless a doubt says otherwise, by our optimiser, in which a learned potential only chooses the next point. Each energy is then a single point with a search for lower electronic states, magnetic ones included. The values in HSE06-D3(BJ), rev-vdW-DF2, RPBE and ωB97M-V are such single points on r²SCAN+rVV10's structures, and not those methods' own minima or saddles. RPBE has no dispersion term, so can put a state that dispersion binds, as it does a large adsorbed molecule, far too high.", "search": "Paths were searched with the potential PET-MAD (PET-MAD-S 1.6, learned from r²SCAN without spin), with D3(BJ) added. From 2 choices of reacting atoms it relaxed 108 poses with the bonds half made, tried to climb from 17 of them to saddles, and drove the bonds from 10 other starts, and found 4 paths, repeats included. The choices were of these sorts: In(CH₃)₂ goes to the Al atom and CH₃ to the N atom; In(CH₃)₂ goes to the N atom and CH₃ to the Al atom. 2 of the lowest paths were then tried in DFT. The record gives one that runs downhill from the gas if there is one, and otherwise the lowest, preferring those without side reactions. Each saddle has a negative curvature in DFT, and was followed down on both sides. A lower path, or another reaction altogether, may exist. Any barrier between the gas and the path's start wasn't searched for in DFT.", "zero_point_terms": "They are harmonic, from the vibrations of 19 atoms at and around the reacting bonds, with all the others held. Each is for r²SCAN+rVV10's own states, and needn't suit a method whose value is between others.", "warnings": "The optimiser's points go through the program's interface for dynamics, which can warn of a trajectory's energy whenever the search jumps to an unrelated structure. A real change of electronic state at a given structure shows against its single point, and is then listed as a doubt."}, "known_errors": ["This sort of step missed our check against measurements. Against 3 measured activation energies of hydrides' and HCl's sticking on Si(001) and Ge(001), with zero-point terms added and the lowest of our mechanisms for each, r²SCAN+rVV10 was off by 0.33 eV on average (98% of their mean size), and too low in each. On the same structures the error was 0.26 eV (77%) in HSE06-D3(BJ), 0.21 eV (62%) in rev-vdW-DF2, 0.19 eV (57%) in RPBE. An apparent activation energy of sticking is only a rough measure of the saddle's energy from the gas.", "In 94 random steps of this kind, a second search with two to four times the tries found a path more than 0.1 eV lower, or one with no barrier, in 6, where barriers averaged 1.0 eV. Six slower ones hadn't ended, and neither search can find a mechanism that wasn't among its routes.", "On our structures, mostly of non-metals, VASP's single points repeated 133 of r²SCAN+rVV10's barriers to 0.008 eV on average (1% of their mean size), and 159 reaction energies to 0.012 eV (1%). A finer k-mesh moved such values by under 0.01 eV on average (under 1%), and by 0.17 eV at most.", "Energies are electronic ones, extrapolated to no smearing, with no zero-point, thermal or entropy terms and no spin–orbit coupling. They hold for this slab and coverage, and the slab's size wasn't varied for this case."], "doubts": ["Some of these results are doubtful; see the notes after them."], "reacting_bonds": {"site_and_mechanism": "In(CH₃)₂ goes to the N atom and CH₃ to the Al atom", "bonds_to_form": ["In97–N7", "C98–Al10"], "bonds_to_break": ["In97–C98"]}, "outcome": "One saddle was found on the path. After that the atoms had to be dragged into the product's bonding, and fell out of it when they were let go, so the path's end is no minimum.", "values": [{"quantity": "barrier, for a part of the step"}, {"quantity": "saddle's energy from the gas, for a part of the step"}, {"quantity": "adsorption energy", "definition": "The energy of the adsorbed complex less that of the reactants apart. It's negative where the gas binds, before it reacts. Only places near the reacting sites were searched.", "eV": {"r²SCAN+rVV10": -2.32, "HSE06-D3(BJ)": -2.52, "rev-vdW-DF2": -1.94, "RPBE": -0.7, "ωB97M-V": -2.28}, "agreement": "The slab's 4 methods with dispersion agree on the sign, and span 0.58 eV, or 25% of r²SCAN+rVV10's value. RPBE, without dispersion, has the same sign as r²SCAN+rVV10.", "zero_point_term_to_add_eV": {"r²SCAN+rVV10": 0.08}}], "notes": ["Where two minima follow each other on the path, the saddle between them wasn't located. They can differ in conformation or in bonding.", "No rate is given, since the barrier or the vibrations that were calculated don't support one."], "states": {"about": "All of these are r²SCAN+rVV10's, unless a key names another method. An atom's number is its place in the cell, and a bonded neighbour is any atom within about 1.3 times the sum of the covalent radii, which at a saddle can be a mere contact. Energies count from the surface before the step, with any arriving gas far away. An imaginary wavenumber is from DFT's curvature along a direction that the optimiser's model gave, so its size is a lower limit. A slab's gap and edges are those of the whole thin slab at its k-points, surface states and underside included, so they aren't the material's own. Those points omit Γ, so they can overstate even the slab's gap, and serve only to compare states. Where a molecule has no bound empty level, its LUMO is a state of its box. The dipole is the whole cell's, and is positive where its positive end is on top.", "in_order": [{"state": "the surface before the step", "is": "a minimum", "bonded_neighbours_Å": {"N7": "Al5 1.78, Al10 1.79, Al25 1.85", "Al10": "N12 1.78, N7 1.79, N24 1.85"}, "bader_charges_e": {"N7": -2.44, "Al10": 2.44}, "gap_eV": {"r²SCAN+rVV10": 4.05, "HSE06-D3(BJ)": 4.75}, "band_edges_from_the_vacuum_eV": {"r²SCAN+rVV10": {"highest_filled": -6.04, "lowest_empty": -1.99}, "HSE06-D3(BJ)": {"highest_filled": -6.51, "lowest_empty": -1.76}}, "dipole_e_Å": 0.8}, {"state": "the arriving gas", "is": "a molecule of InC₃H₉", "lengths_Å": {"In97–C98": 2.17}, "bonded_neighbours_Å": {"In97": "C106 2.17, C102 2.17, C98 2.17", "C98": "H100 1.09, H101 1.09, H99 1.09, In97 2.17"}, "bader_charges_e": {"In97": 1.23, "C98": -0.38}, "homo_lumo_gap_eV": {"r²SCAN+rVV10": 4.76, "HSE06-D3(BJ)": 5.4}}, {"state": "the adsorbed complex", "is": "a minimum off the path, the lowest that was found with the gas whole, which may lie at another site", "energy_eV": -2.32, "lengths_Å": {"In97–C98": 2.16, "In97–N7": 2.2, "C106–Al5": 2.09}, "bonded_neighbours_Å": {"Al5": "N4 1.83, N7 1.89, N19 1.91, C106 2.09", "N7": "Al10 1.81, Al25 1.88, Al5 1.89, In97 2.20", "In97": "C102 2.15, C98 2.16, C106 2.43, N7 2.20", "C98": "H99 1.09, H100 1.10, H101 1.11, In97 2.16, Al9 2.47", "C106": "H109 1.09, H108 1.10, H107 1.11, Al5 2.09, In97 2.43"}, "bader_charges_e": {"Al5": 2.48, "N7": -2.33, "In97": 1.34, "C98": -0.51, "C106": -0.8, "sum over the atoms from the gas": -0.22}, "gap_eV": {"r²SCAN+rVV10": 3.8, "HSE06-D3(BJ)": 4.56}, "dipole_e_Å": 1.08, "other_bonds_since_the_reactants": "Al5–C106 and Al9–C98 formed"}, {"state": "the path's start", "is": "a minimum", "energy_eV": -2.14, "lengths_Å": {"In97–N7": 2.21, "C98–Al10": 3.64, "In97–C98": 2.16}, "other_bonds_since_the_reactants": "Al9–C102 and Al13–C106 formed"}, {"state": "the saddle", "is": "a saddle", "energy_eV": -1.97, "lengths_Å": {"In97–N7": 2.2, "C98–Al10": 2.59, "In97–C98": 2.23}, "angles_deg": {"C98–In97–N7": 91, "In97–C98–Al10": 74}, "imaginary_wavenumber_per_cm": 49, "bonded_neighbours_Å": {"N7": "Al5 1.81, Al10 1.86, Al25 1.88, In97 2.20", "Al10": "N12 1.78, N24 1.85, N7 1.86", "In97": "C102 2.17, C98 2.23, C106 2.33, N7 2.20", "C98": "H101 1.09, H99 1.09, H100 1.11, In97 2.23"}, "bader_charges_e": {"N7": -2.34, "Al10": 2.47, "In97": 1.34, "C98": -0.44, "sum over the atoms from the gas": -0.21}, "gap_eV": {"r²SCAN+rVV10": 3.73, "HSE06-D3(BJ)": 4.49}, "dipole_e_Å": 1.06, "other_bonds_since_the_reactants": "Al13–C106 formed"}, {"state": "intermediate 1", "is": "a minimum", "energy_eV": -2.16, "lengths_Å": {"In97–N7": 2.2, "C98–Al10": 2.08, "In97–C98": 2.49}}, {"state": "the path's end", "is": "no minimum, but the point to which the atoms were dragged", "energy_eV": -2.1, "lengths_Å": {"In97–N7": 2.17, "C98–Al10": 2.04, "In97–C98": 2.75}}]}, "structures": {"about": "Positions in Å of the reacting groups and the atoms that hold them, with the vacuum along +z. The slab is periodic in its plane, so two bonded atoms may be printed a cell apart. The minima and saddles are r²SCAN+rVV10's.", "the path's start": "Al5 4.67 2.54 13.29; N7 4.51 4.34 13.50; Al9 0.75 5.06 13.44; Al10 6.18 5.10 13.29; N12 6.24 6.86 13.49; Al13 4.54 7.55 13.56; N24 7.17 4.38 11.94; Al25 3.55 5.00 11.98; In97 3.78 5.07 15.45; C98 5.39 4.63 16.82; H99 5.08 4.72 17.86; H100 5.76 3.61 16.66; H101 6.21 5.33 16.65; C102 1.70 4.41 15.58; H103 1.56 3.86 16.52; H104 0.98 5.23 15.64; H105 1.42 3.62 14.85; C106 3.55 7.41 15.46; H107 3.07 7.05 16.38; H108 4.32 8.10 15.84; H109 2.74 7.97 15.00", "the saddle": "Al5 4.65 2.54 13.27; N7 4.49 4.34 13.45; Al9 0.71 5.08 13.32; Al10 6.20 5.08 13.40; N12 6.25 6.86 13.47; Al13 4.56 7.54 13.54; N24 7.16 4.38 11.98; Al25 3.56 5.01 11.97; In97 4.19 5.04 15.52; C98 6.36 4.81 15.97; H99 6.44 4.06 16.76; H100 7.05 4.39 15.20; H101 6.81 5.75 16.30; C102 2.47 4.03 16.38; H103 2.69 3.62 17.36; H104 1.65 4.74 16.48; H105 2.14 3.21 15.73; C106 3.60 7.29 15.48; H107 3.17 6.96 16.43; H108 4.26 8.12 15.77; H109 2.71 7.68 14.97"}, "notes_on_the_results": {"doubts": ["Another proposed path, which might be lower, came to nothing in DFT. The path has a hump, at which no saddle was found."]}, "run_times": ["relaxations with the learned potential PET-MAD and D3(BJ) (96 atoms): 39 s on 8 vCPUs (AMD EPYC).", "search for the step's paths with the learned potential PET-MAD and D3(BJ) (109 atoms): 2,918 s on 16 vCPUs (AMD EPYC).", "r²SCAN+rVV10 relaxation in our DFT code, with the learned potential PET-MAD choosing the steps, 7 runs (96 to 109 atoms): 40 to 175 s each on 16 vCPUs (AMD EPYC, AMD EPYC 9755, Intel Xeon).", "r²SCAN+rVV10 single point in our DFT code, with a search for lower electronic states, 11 runs (96 to 109 atoms): 58 to 176 s each on 16 vCPUs (AMD EPYC, Intel Xeon).", "r²SCAN+rVV10 relaxation of a molecule in our DFT code, with the learned potential PET-MAD choosing the steps (13 atoms): 17 s on 8 vCPUs (AMD EPYC).", "r²SCAN+rVV10 single point of a molecule in our DFT code, with a search for lower electronic states (13 atoms): 26 s on 8 vCPUs (AMD EPYC).", "r²SCAN+rVV10 search for saddles and their ends in our DFT code, with the learned potential PET-MAD choosing the steps (109 atoms): 4,827 s on 16 vCPUs (AMD EPYC 9755).", "rev-vdW-DF2 single point of a molecule in our DFT code, with a search for lower electronic states (13 atoms): 21 s on 8 vCPUs (AMD EPYC).", "RPBE single point of a molecule in our DFT code, with a search for lower electronic states (13 atoms): 12 s on 8 vCPUs (AMD EPYC).", "HSE06-D3(BJ) single point of a molecule in our DFT code, with a search for lower electronic states (13 atoms): 28 s on 8 vCPUs (AMD EPYC).", "ωB97M-V single point of a molecule in our DFT code, with a search for lower electronic states (13 atoms): 71 s on 8 vCPUs (AMD EPYC).", "rev-vdW-DF2 single point in our DFT code, with a search for lower electronic states (96 atoms): 52 s on 16 vCPUs (Intel Xeon).", "RPBE single point in our DFT code, with a search for lower electronic states (96 atoms): 51 s on 16 vCPUs (AMD EPYC).", "HSE06-D3(BJ) single point in our DFT code, with a search for lower electronic states (96 atoms): 542 s on 16 vCPUs (Intel Xeon).", "ωB97M-V single point in our DFT code, with a search for lower electronic states (96 atoms): 1,715 s on 16 vCPUs (Intel Xeon).", "rev-vdW-DF2 single points on 2 structures in our DFT code, with a search for lower electronic states (109 atoms): 132 s on 16 vCPUs (Intel Xeon).", "RPBE single points on 2 structures in our DFT code, with a search for lower electronic states (109 atoms): 215 s on 16 vCPUs (Intel Xeon).", "HSE06-D3(BJ) single points on 2 structures in our DFT code, with a search for lower electronic states (109 atoms): 735 s on 16 vCPUs (AMD EPYC).", "ωB97M-V single points on 2 structures in our DFT code, with a search for lower electronic states (109 atoms): 2,721 s on 16 vCPUs (Intel Xeon).", "r²SCAN+rVV10 force constants by finite differences in our DFT code, 3 runs (96 to 109 atoms): 372 to 1,614 s each on 16 vCPUs (AMD EPYC, Intel Xeon).", "r²SCAN+rVV10 force constants by finite differences in our DFT code (13 atoms): 400 s on 8 vCPUs (AMD EPYC).", "search for the lowest product with the learned potential PET-MAD and D3(BJ) (109 atoms): 419 s on 16 vCPUs (Intel Xeon)."]}